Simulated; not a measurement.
{"formula": "In4SnS8", "space_group": "R3m", "property": "Raman spectrum", "method": {"name": "harmonic modes at Γ, from force constants, Born charges and Raman tensors by perturbation theory in r²SCAN, with Placzek's formula for a powder's areas at 532 nm and 300 K, off resonance", "program": "The DFT code, with our own scripts for the modes, their symmetries and their areas", "known_error": "In our tests on 40 insulators, half of 110 measured Raman lines were met within 1.4%, and nine in ten within 7%; the line of largest area was the one that is measured strongest in 8 of 10 crystals (whose spectra we took from memory), and no efficiency was set against a measured one."}, "notes": ["Strongest means of largest area. Widths aren't calculated, and a narrow line may stand taller.", "Only a few kinds of bond are examined in naming a mode's motion, so it may also stretch others.", "Polar modes are given at their transverse frequencies, with only the Raman area that is scattered within about 15 cm⁻¹ of those. Their longitudinal and oblique waves scatter at other frequencies, and are left out of the lines, the total and the shares.", "Stability away from Γ wasn't calculated.", "The values leave out spin–orbit coupling."], "caution": "Some of these results are doubtful; see the notes after them.", "structure": {"cell": {"a": 7.594, "c": 18.581}, "sites": [["In", "3a", 0, 0, 0], ["In", "9b", 0.1541, 0.8459, 0.4657], ["Sn", "3a", 0, 0, 0.6203], ["S", "3a", 0, 0, 0.3831], ["S", "3a", 0, 0, 0.8668], ["S", "9b", 0.1543, 0.8457, 0.7147], ["S", "9b", 0.1715, 0.8285, 0.2159]], "relaxed_in": "r²SCAN", "starting_structure": "a calculated one from the Materials Project"}, "values": {"lines_allowed_by_symmetry": 21, "strongest_line_cm-1": 326, "strongest_line_percent_of_area": 41, "strongest_line_efficiency_1e-9_per_cm_per_sr": 880, "total_efficiency_1e-9_per_cm_per_sr": 2200, "lines": [{"frequency_cm-1": 47, "symmetry": "E", "area_percent_of_strongest": null, "kinetic_energy_and_motion": "In 53%, Sn 28%, S 18%"}, {"frequency_cm-1": 87, "symmetry": "E", "area_percent_of_strongest": 16, "kinetic_energy_and_motion": "In 88%"}, {"frequency_cm-1": 89, "symmetry": "A1", "area_percent_of_strongest": 7, "kinetic_energy_and_motion": "In 60%, Sn 27%"}, {"frequency_cm-1": 89, "symmetry": "E", "area_percent_of_strongest": 7, "kinetic_energy_and_motion": "In 73%, Sn 19%"}, {"frequency_cm-1": 142, "symmetry": "A1", "area_percent_of_strongest": 10, "kinetic_energy_and_motion": "In 59%, S 29%"}, {"frequency_cm-1": 142, "symmetry": "E", "area_percent_of_strongest": 8, "kinetic_energy_and_motion": "In 58%, S 26%, Sn 17%"}, {"frequency_cm-1": 176, "symmetry": "E", "area_percent_of_strongest": "<1", "kinetic_energy_and_motion": "S 98%"}, {"frequency_cm-1": 185, "symmetry": "E", "area_percent_of_strongest": 16, "kinetic_energy_and_motion": "S 96%"}, {"frequency_cm-1": 191, "symmetry": "A1", "area_percent_of_strongest": 3, "kinetic_energy_and_motion": "In 71%, S 18%"}, {"frequency_cm-1": 208, "symmetry": "E", "area_percent_of_strongest": 3, "kinetic_energy_and_motion": "S 74%, In 23%; stretches In–S"}, {"frequency_cm-1": 213, "symmetry": "A1", "area_percent_of_strongest": 4, "kinetic_energy_and_motion": "S 59%, Sn 31%; stretches Sn–S"}, {"frequency_cm-1": 234, "symmetry": "E", "area_percent_of_strongest": "<1", "kinetic_energy_and_motion": "S 83%, In 15%; stretches In–S"}, {"frequency_cm-1": 253, "symmetry": "E", "area_percent_of_strongest": 16, "kinetic_energy_and_motion": "S 88%; stretches In–S"}, {"frequency_cm-1": 263, "symmetry": "A1", "area_percent_of_strongest": 2, "kinetic_energy_and_motion": "S 84%, In 16%; stretches In–S"}, {"frequency_cm-1": 282, "symmetry": "E", "area_percent_of_strongest": 8, "kinetic_energy_and_motion": "S 92%; stretches In–S"}, {"frequency_cm-1": 294, "symmetry": "E", "area_percent_of_strongest": 3, "kinetic_energy_and_motion": "S 96%; stretches In–S"}, {"frequency_cm-1": 298, "symmetry": "A1", "area_percent_of_strongest": 3, "kinetic_energy_and_motion": "S 89%; stretches In–S"}, {"frequency_cm-1": 309, "symmetry": "A1", "area_percent_of_strongest": 1, "kinetic_energy_and_motion": "S 83%; stretches In–S"}, {"frequency_cm-1": 311, "symmetry": "E", "area_percent_of_strongest": 9, "kinetic_energy_and_motion": "S 77%; stretches Sn–S and In–S"}, {"frequency_cm-1": 326, "symmetry": "A1", "area_percent_of_strongest": 100, "kinetic_energy_and_motion": "S 94%"}, {"frequency_cm-1": 351, "symmetry": "A1", "area_percent_of_strongest": 28, "kinetic_energy_and_motion": "S 99%; stretches In–S"}], "optical_modes_by_where_symmetry_allows_them": {"Raman and infrared": "9A1 + 12E", "neither Raman nor infrared": "3A2"}, "mean_electronic_permittivity": 6.51}, "ground_state": {"method": "r²SCAN", "program": "dft", "energy_above_hull_meV_per_atom": 19, "magnetic_order": "none"}, "notes_on_the_results": {"notes": ["Its lines under 50 cm⁻¹ aren't counted among the strongest, in the shares or in the efficiencies. They lie close to the laser's own line, and their areas go nearly as the inverse square of an unsure frequency. As calculated, and in percent of the strongest line above 50 cm⁻¹, the area is under 1 at 47 cm⁻¹.", "In the vibration at 326 cm⁻¹, with the largest move of an atom taken as 0.1 Å, the first-order changes of length include −0.02 to +0.07 Å for In–S (2.47 to 2.71 Å long, and changing most at 2.54) and 0.00 to +0.09 Å for Sn–S (2.50 to 2.68 Å long, and changing most at 2.50).", "For the three strongest lines above 50 cm⁻¹, the sites with at least 15% of the kinetic energy are: S4 (72%) and S1 (21%) in the A1 line at 326 cm⁻¹; S3 (60%) and S2 (39%) in the A1 line at 351 cm⁻¹; S3 (39%) and S4 (38%) in the E line at 253 cm⁻¹. An element's sites are numbered in the structure's order.", "With a least direct gap of only 0.79 eV in r²SCAN, the Raman strengths are rough, and in our test a gap of 1.2 eV gave ZnO the wrong strongest line. They grow fast as a gap narrows, so any error in the gap shows in them, and a laser of 2.33 eV that is near the real gap, or above it, gives other strengths, by resonance.", "The remaining notes are on the crystal's structure and ground state.", "At its size, the gap in r²SCAN is typically 20 to 40% too narrow, by our tests, and can be under half the real one."]}, "run_times": {"this_property": ["r²SCAN DFPT Γ-point phonons, permittivity and Born charges with their ground state (13 atoms, 5×5×5 k-mesh, further k-points of its own for the field's response): 1.8 min on 16 vCPUs (AMD EPYC).", "r²SCAN DFPT Raman tensors and χ⁽²⁾ with their ground state (13 atoms, 3×3×3 k-mesh, 9×9×9 k-mesh for the density and further k-points of its own for the field's response): 8.3 min on 16 vCPUs (AMD EPYC).", "Together these used 2.7 vCPU-hours."]}}